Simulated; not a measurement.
{"formula": "MoO3", "space_group": "Pna2_1", "property": "point defect", "of": {"defect": "interstitial Li"}, "method": {"name": "HSE06 supercell at one k-point, with the atoms held where r²SCAN left them after a search in PBEsol, and corrected for its size", "program": "VASP 6.6.1, with our DFT code for the band gap and the permittivities, and pydefect 0.10.1 for the correction", "known_error": "This sort of defect wasn't checked systematically, but donors' levels deeper than 0.1 eV were 0.3 eV from measured ones on average, and anion vacancies' 0.5 eV."}, "notes": ["Charges from +1 to −1 were calculated, in a supercell of 64 atoms whose images lie 10.6 Å apart. There, at one mean-value k-point, away from Γ, VASP relaxed eight defect structures with PBEsol, and then, with r²SCAN, the best at each charge that the defect held. A relaxation stops, often at its first step in the second functional, once it is predicted to gain under 4 meV more in the first or 8 meV in the second, and that gain is counted. One that runs out of steps may have up to 50 meV left. The size correction (after Kumagai and Oba) uses a static permittivity of 10 to 125 by axis.", "Only its likeliest places were calculated, so a lower one may have been missed. Only the nearest neighbours are listed, so longer bonds may be left out.", "A shallow level's depth isn't the hybrid's own, since the model takes its mass and permittivity from the study in r²SCAN. In such a compound of Mo, HSE06's gap may be too wide as well as too narrow, and the levels' depths err with it.", "The remaining notes are on the crystal's structure and ground state.", "The gap in r²SCAN is typically 20 to 30% too narrow, by our tests."], "caution": "Some of these results are doubtful; see the notes after them.", "values": {"host_band_gap_eV": 3.08, "stable_charges": [1, 0], "transition_levels": [{"charges": "+1/0", "above_valence_band_eV": 3.06, "below_conduction_band_eV": 0.02, "kind": "shallow donor"}]}, "structure": {"cell": {"a": 5.587, "b": 5.423, "c": 7.164}, "sites": [["Mo", "4a", 0.0834, 0.006, 0], ["O", "4a", 0.0083, 0.9309, 0.2479], ["O", "4a", 0.1987, 0.2867, 0.4594], ["O", "4a", 0.2512, 0.7711, 0.5362]], "relaxed_in": "r²SCAN", "starting_structure": "a calculated one from the Alexandria database"}, "ground_state": {"method": "r²SCAN", "program": "our DFT code", "energy_above_hull_meV_per_atom": 0, "magnetic_order": "none"}, "notes_on_the_results": {"notes": ["VASP then ran HSE06 on two of the defect's structures and on the perfect cell, with the atoms held. Those are the states that were stable in r²SCAN or might become so, and the hybrid hasn't tested any other charge. The valence-band top is the perfect cell's highest level, moved by r²SCAN's step from its k-point to the true top, and the gap of 3.1 eV is HSE06's by our DFT code.", "As the Fermi level rises through the gap, the defect's charge goes from +1 to 0. (+1/0) is shallow: no deeper state of its electron was found, and a hydrogen-like model with a calculated band mass of 0.61 free-electron masses binds it by roughly 0.016 eV. No negative state was found to be stable in the gap.", "Counting from the valence-band top, the study from r²SCAN's energies, in the same gap, has (+1/0) shallow, about 0.016 eV from the conduction-band bottom by a hydrogen-like model.", "At a charge of +1, it has 3 O at 1.88 to 2.19 Å.", "In HSE06 some of the charge is in a band at a charge of 0, so that state is left out.", "These further numbers aren't settled. A state at a charge of 0 isn't counted, since some of the charge is in a band. If it is counted, then by HSE06's own states, at +1 and 0, (+1/0) lies 0.37 eV inside the conduction band. The energy of so spread an electron depends on the cell. At its one k-point, the perfect crystal's lowest empty level lies 0.39 eV above the conduction-band bottom, and the electron gains up to 0.15 eV by exchange with itself."]}, "run_times": {"this_property": ["Our DFT code, r²SCAN single point (16 atoms, 48 k-points): 8 s on 4 vCPUs (AMD EPYC).", "Our DFT code, HSE06 single point with band energies (16 atoms, 54 k-points, bands at 3 k-points): 83 s on 16 vCPUs (AMD EPYC).", "Our DFT code, r²SCAN single point with band energies (16 atoms, 96 k-points, bands at 4 k-points): 16 s on 4 vCPUs (AMD EPYC).", "Our DFT code, r²SCAN DFPT Γ-point phonons, permittivity and Born charges with their ground state (16 atoms, 72 k-points, further k-points of its own for the field's response): 51 s on 16 vCPUs (AMD EPYC).", "Our DFT code, r²SCAN DFPT Γ-point phonons with their ground state (16 atoms, 280 k-points): 91 s on 16 vCPUs (AMD EPYC).", "pydefect, finite-size charge corrections, 14 runs: 2 to 3 s each on 4 vCPUs (AMD EPYC), summing to 40 s.", "Its runs, timed or not, include those on the perfect crystal, and the semilocal search for the defect's structures."]}}